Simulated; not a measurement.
{"formula": "BaCuP", "space_group": "Cmcm", "property": "relaxed structure and formation energy", "method": {"name": "r²SCAN+rVV10", "program": "dft"}, "notes": ["A learned potential took the relaxation's first steps, and DFT finished it. No distortion of lower symmetry was looked for, except any that an order of spins or orbitals brings, so the crystal may be unstable against one.", "The hull is built from a list of measured and predicted phases of these elements, in the same method. Most of those were relaxed by a learned potential and then loosely by DFT, which in a few left the potential's cell as it was.", "In our tests the cohesive energies of 22 transition metals missed by 0.4 eV per atom on average, and a compound carries its elements' errors in proportion.", "The formation energy is relative to bcc Ba, fcc Cu and black P (measured enthalpies usually start from red P or else from white P, which lies higher)."], "caution": "Some of these results are doubtful; see the notes after them.", "values": {"formation_energy_eV_per_atom": -0.867, "energy_above_hull_meV_per_atom": 29, "cohesive_energy_eV_per_atom": 4.17, "band_gap_eV": 0.0, "states_at_fermi_level_per_eV_per_atom": 0.008, "unenhanced_sommerfeld_coefficient_mJ_per_K2_per_mol_of_atoms": 0.018, "density_g_per_cm3": 4.67, "volume_Å3_per_atom": 27.51, "magnetic_order": "none", "dimensions_of_bonding": 3, "is_polar": false, "nearest_neighbours_Å": {"Cu–P": 2.21, "Ba–P": 3.2}, "neighbours": {"Ba": "5 P (1 at 3.20 and 4 at 3.41 Å) and 4 Cu at 3.39 Å", "Cu": "2 P at 2.21 Å and 2 Cu at 2.42 Å", "P": "2 Cu at 2.21 Å (67° apart) and 5 Ba (1 at 3.20 and 4 at 3.41 Å)"}, "lowest_mixture_of_other_formulas": [{"formula": "Ba2CuP2", "space_group": "C2/m", "share_of_atoms": 0.833, "formation_energy_eV_per_atom": -1.009, "structure_is_from": "Alexandria"}, {"formula": "Cu", "share_of_atoms": 0.167}], "energy_above_that_mixture_meV_per_atom": -27}, "structure": {"cell": {"a": 4.781, "b": 14.24, "c": 4.849}, "sites": [["Ba", "4c", 0, 0.3546, 0.25], ["Cu", "4a", 0, 0, 0], ["P", "4c", 0, 0.1297, 0.25]], "relaxed_in": "r²SCAN+rVV10", "before_relaxation": {"source": "a calculated one from the Alexandria database", "space_group": "Cmcm", "cell": {"a": 4.833, "b": 14.379, "c": 4.915}, "sites": [["Ba", "4c", 0, 0.3536, 0.25], ["Cu", "4a", 0, 0, 0], ["P", "4c", 0, 0.1297, 0.25]]}}, "notes_on_the_results": {"notes": ["The states at the Fermi level are averaged over about 0.1 eV. The mesh of k-points doesn't resolve so few, so they and the Sommerfeld coefficient are only rough.", "Through its 5 P, Ba shares edges with 8 Ba, and corners with 4 Ba (Ba–P–Ba 172°). That count leaves out Cu.", "The crystal lies 29 meV per atom above another structure of this formula, one from the Materials Project in space group P6_3/mmc. That structure has a formation energy of −0.897 eV per atom and 23.0 Å³ per atom, and is listed with 6 atoms in its primitive cell. On its own mesh of k-points, that structure's gap is zero in r²SCAN+rVV10. The Materials Project or the COD lists a sample in that space group.", "No lower state came from starting with parallel spins.", "Any gap is under 0.05 eV, as the valence and conduction bands touch or nearly do.", "Its bands, in r²SCAN+rVV10, touch or overlap only slightly, and that functional can close a real gap."], "on_the_method": {"known_error": "On compounds with a large volume per atom in our tests, it missed measured formation enthalpies by 0.06 eV per atom and volumes by 1.7% on average. Its competing phases and elements may have used any of our builds. Put on one zero, their energies agreed within 0.13 meV per atom in nine of ten, but about one magnetic run in fifty ended in another state."}}, "run_times": {"relaxation_and_ground_state": ["The learned potential PET-MAD, first guess at the structure, which DFT may not use (6 atoms): 13 s on 4 vCPUs (AMD EPYC).", "r²SCAN+rVV10 single point, 5 runs (6 atoms): from 9 s (75 k-points, spin-polarised) to 14 s (540 k-points) on 4 vCPUs, summing to 54 s.", "r²SCAN+rVV10 relaxation (6 atoms, 120 k-points, 5 steps): 13 s on 4 vCPUs (AMD EPYC).", "r²SCAN+rVV10 relaxation (6 atoms, 240 k-points, 2 steps): 7 s on 16 vCPUs (AMD EPYC).", "r²SCAN+rVV10 single point with band energies, 2 runs (6 atoms, 270 k-points): 8 s (bands at 245 k-points) and 9 s (bands at 704 k-points) on 16 vCPUs (AMD EPYC).", "r²SCAN+rVV10 single point with band energies (6 atoms, 270 k-points, bands at 8 k-points): 8 s on 4 vCPUs (AMD EPYC).", "Together these used 12 vCPU-minutes."]}}